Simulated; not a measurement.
{"formula": "LiEuCo4P4", "space_group": "P4/mmm", "property": "Mössbauer parameters", "of": {"nucleus": "151Eu"}, "method": {"name": "r²SCAN", "program": "dft", "known_error": "In our tests its isomer shifts missed 26 measured ones by 1.3 mm/s on average, of a range of 14."}, "notes": ["The parameters are for atoms at rest. Velocities are for the γ ray of 21.54 keV. The coupling is eQVzz, for the ground level's tabulated quadrupole moment Q of +903 mb (Stone, IAEA, INDC(NDS)-0833, 2021).", "The isomer shift is against EuF₃, from the density at the nucleus by a straight line that is fitted to the measured shifts of 26 sites. It spreads the shifts of Eu(II) about half as widely again as they are measured. For Eu(III) it has held only in oxides and a fluoride. Beside Cl and Br, r²SCAN left that ion partly divalent, and its shift 4 mm/s too low. We haven't compared this nucleus's calculated couplings with measured ones.", "Spin–orbit coupling is left out, which can move the gradients at and beside Eu. In our tests it moved some heavy elements' by next to nothing, and Bi's in Bi₂Se₃ by over half.", "The gradients are those of the magnetic state, whose order, uneven filling of the orbitals or slight distortion can give a site a gradient or an asymmetry that the structure's symmetry forbids.", "In a metal, Eu that is really trivalent or of intermediate valence can come out too nearly divalent, with a shift that is several mm/s too low.", "The remaining notes are on the crystal's structure and ground state.", "r²SCAN puts Eu's filled 4f levels too high, which narrows the gap of a compound of divalent Eu or closes it, and its volume can be 5% too small. r²SCAN puts the magnetic metals Cr, Fe and Co too low in energy beside many of their compounds, so one that has been made can seem unstable, most of all where that element is among its competing phases.", "r²SCAN can give a metal moments that are too large, or that the real one lacks, and can choose the wrong order."], "values": {"sites": {"Eu": {"isomer_shift_mm_per_s": -8.4, "quadrupole_coupling_mm_per_s": -5.03, "Vzz_1e21_V_per_m2": -4.0, "asymmetry": 0, "Vzz_axis": "along c"}}}, "structure": {"cell": {"a": 3.699, "c": 10.13}, "sites": [["Li", "1a", 0, 0, 0], ["Eu", "1d", 0.5, 0.5, 0.5], ["Co", "4i", 0, 0.5, 0.2239], ["P", "2g", 0, 0, 0.3399], ["P", "2h", 0.5, 0.5, 0.1107]], "relaxed_in": "r²SCAN", "starting_structure": "a guess, made by putting other elements into another crystal's structure, and relaxing or resizing it with learned potentials"}, "ground_state": {"method": "r²SCAN", "program": "dft", "energy_above_hull_meV_per_atom": 8, "magnetic_order": "ferromagnetic"}, "notes_on_the_results": {"notes": ["No hyperfine field is given, since in our tests at Eu and Gd its contact part was 3 to 8 times the whole measured field."]}, "run_times": {"this_property": ["r²SCAN single point with electric field gradients, 2 runs (10 atoms, spin-polarised): 62 s (1,296 k-points) and 1.7 min (2,890 k-points) on 16 vCPUs (Intel Xeon)."]}}